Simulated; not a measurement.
{"formula": "MnC4H4O4·4H2O", "space_group": "P-1", "property": "relaxed structure and formation energy", "method": {"name": "r²SCAN+U+rVV10 (U = 1.7 eV on Mn)", "program": "dft", "known_error": "On molecular and organic crystals with hydrogen in our tests, none with a Hubbard U, it put 14 formation energies 0.1 eV per atom below their measured enthalpies, and made volumes 5% too small, on average. Its competing phases and elements may have used one too. Put on one zero, their energies agreed within 0.13 meV per atom in nine of ten, but about one magnetic run in fifty ended in another state."}, "notes": ["The hull is built from a list of measured and predicted phases of these elements, in the same method. Most of those were relaxed by a learned potential and then loosely by DFT, which in a few left the potential's cell as it was.", "The energies of the metals with a U, and of O₂, F₂ and Cl₂, each have a shift that is fitted to measured formation enthalpies.", "The formation energy leaves out zero-point energy, which matters with so much hydrogen.", "An organic compound can lie far above the hull and still keep, since its bonds change only over high barriers.", "A label such as H1 counts that element's sites, in the structure's order.", "The formation energy is relative to Mn's fitted energy, H₂ molecules, graphite and O₂'s fitted energy.", "Another structure of this formula may hold other molecules, as an isomer does, and then isn't a form of the same compound.", "In our tests on oxides of divalent Mn or Ni, the gap in r²SCAN with a U was mostly too narrow, by up to 1.8 eV.", "r²SCAN+U+rVV10 can choose the wrong magnetic order, or give one to a crystal that really has none."], "caution": "Some of these results are doubtful; see the notes after them.", "structure": {"cell": {"a": 5.212, "b": 5.298, "c": 7.781, "alpha": 84.19, "beta": 76.22, "gamma": 78.66}, "sites": [["Mn", "1a", 0, 0, 0], ["H", "2i", 0.1312, 0.3205, 0.3484], ["H", "2i", 0.1525, 0.4389, 0.6504], ["H", "2i", 0.2019, 0.4496, 0.058], ["H", "2i", 0.2725, 0.8396, 0.6414], ["H", "2i", 0.4299, 0.259, 0.9465], ["H", "2i", 0.442, 0.9974, 0.7102], ["C", "2i", 0.0309, 0.5083, 0.4002], ["C", "2i", 0.2109, 0.6978, 0.3154], ["O", "2i", 0.2351, 0.2872, -0.0006], ["O", "2i", 0.2515, 0.7276, 0.1452], ["O", "2i", 0.3006, 0.8919, 0.7518], ["O", "2i", 0.3162, 0.8138, 0.4039]], "relaxed_in": "r²SCAN+U+rVV10 (U = 1.7 eV on Mn)", "before_relaxation": {"source": "a measured one from the Crystallography Open Database", "space_group": "P-1", "cell": {"a": 5.29, "b": 5.474, "c": 7.775, "alpha": 83.41, "beta": 75.84, "gamma": 81.19}, "sites": [["Mn", "1a", 0, 0, 0], ["H", "2i", 0.1134, 0.3518, 0.3582], ["H", "2i", 0.1357, 0.4509, 0.6367], ["H", "2i", 0.214, 0.41, 0.042], ["H", "2i", 0.264, 0.854, 0.67], ["H", "2i", 0.394, 0.278, 0.969], ["H", "2i", 0.426, 0.978, 0.719], ["C", "2i", 0.0289, 0.511, 0.4007], ["C", "2i", 0.2035, 0.7071, 0.3141], ["O", "2i", 0.2378, 0.2852, 0.0042], ["O", "2i", 0.2423, 0.7355, 0.144], ["O", "2i", 0.2896, 0.9035, 0.7538], ["O", "2i", 0.3095, 0.8193, 0.4003]]}}, "values": {"formation_energy_eV_per_atom": -0.995, "energy_above_hull_meV_per_atom": 51, "band_gap_eV": 4.18, "gap_is_direct": false, "least_direct_gap_eV": 4.47, "density_g_per_cm3": 1.98, "volume_Å3_per_atom": 8.17, "magnetic_order": "ferromagnetic", "kind_of_order_is_decided_in_this_method": false, "net_moment_μB_per_formula_unit": 5.0, "dimensions_of_bonding": 1, "is_polar": false, "nearest_neighbours_Å": {"H–O": 0.98, "H–C": 1.09, "C–O": 1.25, "Mn–O": 2.13}, "neighbours": {"Mn": "6 O (2 at 2.13, 2 at 2.17 and 2 at 2.22 Å) [MnO₆ octahedron, angles 84 to 96°]", "H1 and H2": "1 C at 1.09 to 1.10 Å", "H3, H4 and H6": "1 O at 0.98 to 0.99 Å, facing 1 O at 1.77 to 1.82 Å (O–H···O 159 to 169°)", "H5": "1 O at 0.99 Å, facing 1 O at 1.66 Å (O–H···O 169°)", "C1": "2 H at 1.09 and 1.10 Å (106° apart) and 2 C at 1.50 and 1.51 Å (C–C–C 114°)", "C2": "2 O at 1.25 and 1.29 Å (123° apart) and 1 C at 1.50 Å", "O1 and O3": "2 H at 0.98 to 0.99 Å (103 to 104° apart) and 1 Mn at 2.13 to 2.22 Å", "O2": "1 C at 1.29 Å and 1 Mn at 2.17 Å (C–O–Mn 125°)", "O4": "1 C at 1.25 Å"}, "lowest_mixture_of_other_formulas": [{"formula": "H2O", "space_group": "R-3", "share_of_atoms": 0.66, "formation_energy_eV_per_atom": -1.085, "structure_is_from": "the Materials Project"}, {"formula": "C", "share_of_atoms": 0.14}, {"formula": "MnCO3", "space_group": "R-3c", "share_of_atoms": 0.1, "formation_energy_eV_per_atom": -1.842, "structure_is_from": "the Materials Project"}, {"formula": "Mn(OH)2", "space_group": "P-3m1", "share_of_atoms": 0.1, "formation_energy_eV_per_atom": -1.465, "structure_is_from": "the Materials Project"}], "energy_above_that_mixture_meV_per_atom": 51}, "measured": ["Measured at an unlisted temperature: a = 5.290 Å, b = 5.474 Å, c = 7.775 Å, α = 83.41°, β = 75.84° and γ = 81.19° (Zheng et al., Zeitschrift für Kristallographie - New Crystal Structures 217, 411, 2002; COD 8100695). The relaxed volume is 5.0% smaller. In the measured cell, the relaxed fractional coordinates put every atom but H within 0.08 Å of its measured place, and every H within 0.26 Å. A measured place of H is often rough, above all where it was found with X-rays, which hardly see H and put it too near the atom that it is bonded to.", "Measured: volume 8.60 Å³/atom (293 K, diffraction)."], "notes_on_the_results": {"notes": ["DFT reaches this structure both by itself and after a learned potential has taken the relaxation's first steps. No distortion of lower symmetry was looked for, except any that an order of spins or orbitals brings, so the crystal may be unstable against one.", "The lowest orders that were compared lie within 1 meV per magnetic atom of each other, so in this method the crystal would order only below about 10 K, if at all, unless other pairs of spins couple more strongly.", "Its volume ends 5% smaller than in the measured structure from which it began. The calculation leaves out thermal and zero-point expansion.", "The strongest bonds, judged by their lengths, form chains, and the shortest contact between those is H–O at 1.66 Å. Between atoms other than H it is O–O at 2.63 Å.", "Another structure of this formula, in space group P2_1/c, lies 2 meV per atom below the crystal, which counts as a tie, and has nearly the same volume.", "The magnetic order is undecided, since the lowest states are too close to rank with confidence.", "Occupations of the d shells' natural orbitals, out of 1 for each spin, with U = 1.7 eV on Mn: Mn, majority 1.00 × 3, 0.99, 0.98 and minority 0.08, 0.07, 0.03, 0.02, 0.01.", "The band gap runs from the top of the valence bands at Γ in the majority spin to the bottom of the conduction bands at the zone-boundary point k = (0.5, 0.5, 0.5) in the other. The least direct gap within one spin lies at a point near k = (0.08, 0.52, 0.28). Here k is in the reciprocal axes of the conventional cell."]}, "run_times": {"relaxation_and_ground_state": ["The learned potential PET-OMat, first guess at the structure, which DFT may not use (25 atoms): 16 s on 4 vCPUs (AMD EPYC).", "r²SCAN+U+rVV10 single point, 13 runs (spin-polarised): from 7 s (25 atoms, 60 k-points, light settings) to 12 s (50 atoms, 30 k-points, light settings) on 16 vCPUs (AMD EPYC), summing to 2.1 min.", "r²SCAN+U+rVV10 relaxation, 5 runs (spin-polarised): from 10 s (25 atoms, 60 k-points, 2 steps) to 30 s (25 atoms, 196 k-points, 2 steps) on 16 vCPUs (AMD EPYC), summing to 1.8 min.", "r²SCAN+U+rVV10 single point with band energies, 2 runs (25 atoms, 196 k-points, spin-polarised): 19 s (bands at 38 k-points) and 23 s (bands at 179 k-points) on 16 vCPUs (AMD EPYC).", "Together these used 74 vCPU-minutes."]}}